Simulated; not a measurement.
{"formula": "Y3AlO6", "space_group": "Cmc2_1", "property": "doping limits", "method": {"name": "r²SCAN supercells of the charged native defects, at one k-point, corrected for their size, and set against HSE06's band edges", "program": "VASP 6.6.1, with our DFT code for the band edges and the permittivity, and pydefect 0.10.1 for the correction", "known_error": "Where two crystals' limits differed by 0.75 eV or more, the one with the lower value had reached the higher measured carrier density in 26 of 26 p-type pairs, mostly against three oxides, and 36 of 47 n-type ones, and in wide gaps the limits can be too hopeful by 0.7 eV or more."}, "notes": ["The limits are from vacancies of Y, Al and O; interstitial Y, Al and O; the antisites O on Y, O on Al, Y on O and Al on O. Of the sites of O, only three were calculated. Net charges are in brackets, with any spin. With its electrons paired, each is taken at its usual charges, or, if it has none, at growing charges of both signs, up to one that is too great for it, and beyond 4 only as far as its ions' full charges lead. Unpaired electrons are tried where one of those states has a level for them. A listed state needn't be the defect's stable one anywhere in the gap, and at a high charge may include carriers that the host traps beside it. The supercell has 80 atoms, and its images lie 10.3 Å apart. There, at one mean-value k-point, away from Γ, VASP relaxed 120 defect structures with PBEsol, and then, with r²SCAN, each defect's best at each charge that it held. A relaxation stops, often at its first step in the second functional, once it is predicted to gain under 4 meV more in the first or 8 meV in the second, and that gain is counted. One that runs out of steps may have up to 50 meV left. The size correction (after Kumagai and Oba) uses a static permittivity of 12.8 to 13.7 by axis.", "A limit is the Fermi level at which the first of these native defects costs nothing, and says nothing of whether a dopant dissolves or is shallow.", "The remaining notes are on the crystal's structure and ground state.", "The gap in r²SCAN is typically 20 to 30% too narrow, by our tests."], "caution": "Some of these results are doubtful; see the notes after them.", "structure": {"cell": {"a": 8.818, "b": 11.051, "c": 5.355}, "sites": [["Y", "4a", 0, 0.1032, 0], ["Y", "8b", 0.1927, 0.3941, 0.0447], ["Al", "4a", 0, 0.3056, 0.5813], ["O", "4a", 0, 0.2864, 0.2539], ["O", "4a", 0, 0.4548, 0.7065], ["O", "8b", 0.153, 0.238, 0.7453], ["O", "8b", 0.1605, 0.0157, 0.2738]], "relaxed_in": "r²SCAN", "starting_structure": "a calculated one from the Materials Project"}, "values": {"host_band_gap_eV": 6.08, "p_type_limit_above_valence_band_eV": 0.9, "n_type_limit_below_conduction_band_eV": 0.52, "growth_for_these_limits": "the best for each doping", "are_only_lower_bounds": true}, "ground_state": {"method": "r²SCAN", "program": "our DFT code", "energy_above_hull_meV_per_atom": 15, "magnetic_order": "none"}, "notes_on_the_results": {"notes": ["Aligned by the mean electrostatic potential, HSE06's valence-band top lies 0.76 eV below r²SCAN's, and its conduction-band bottom 0.21 eV above r²SCAN's, whose gap is 5.10 eV with the supercell's settings. The chemical potentials are bounded by the crystal's competing phases, calculated in our DFT code with r²SCAN at 0 K, and by O₂ at 1000 K and 1 bar, with free energies from CODATA and the NIST-JANAF tables. Any lower form of its own formula is ignored. These energies put the crystal 15 meV per atom above its competing phases of other formulas, which is within the functional's error, so it is taken as level with them, which narrows the chemical potentials' range or fixes them.", "p-type limit: 0.90 eV, counted from the valence-band top into the gap. With the Fermi level there, the O vacancy (2+) costs nothing. This is with chemical potentials, counted from the elements at 0 K, of −8.03 eV for Y, −6.86 eV for Al and −1.10 eV for O, in equilibrium with O₂ gas at 1000 K and 1 bar, solid Y₂O₃ from the Materials Project and solid YAlO₃ from the Materials Project.", "In that growth, with the Fermi level at the valence-band top, the formation energies, in the order in which the donors would pin it, are −1.81 eV for the O vacancy (2+), −1.54 eV for Al on O (5+), −0.85 eV for interstitial Al (3+), −0.92 eV for Y on O (5+), −0.99 eV for Y on O (6+, spin 1/2), 1.25 eV for Al on O (4+, spin 1/2), 0.99 eV for interstitial Y (3+), 2.62 eV for Y on O (4+, spin 1/2), 4.30 eV for Al on O (3+), 1.55 eV for the O vacancy (+, spin 1/2), 3.65 eV for interstitial Al (2+, spin 1/2), 6.20 eV for Y on O (3+), 4.13 eV for O on Al (2+, spin 1/2), 5.16 eV for interstitial Y (2+, spin 1/2), 5.18 eV for O on Y (2+, spin 3/2), 8.15 eV for Al on O (2+, spin 1/2), 4.91 eV for O on Al (+), 10.14 eV for Y on O (2+, spin 1/2), 5.60 eV for O on Y (+, spin 1), 12.25 eV for Al on O (+) and 14.67 eV for Y on O (+, spin 1). Around the O vacancy (2+), its 4 nearest Y (at first 2.18 to 2.28 Å away) move about 0.2 Å outwards.", "n-type limit: 0.52 eV, counted from the conduction-band bottom into the gap. With the Fermi level there, the Al vacancy (3−) costs nothing. This is with chemical potentials, counted from the elements at 0 K, of −1.36 eV for Y, −0.19 eV for Al and −5.55 eV for O, in equilibrium with solid Y₂O₃ from the Materials Project, solid YAlO₃ from the Materials Project and solid YAl₂ from the Materials Project.", "In that growth, with the Fermi level at the conduction-band bottom, the formation energies, in the order in which the acceptors would pin it, are −1.55 eV for the Al vacancy (3−), −0.96 eV for the Y vacancy (3−), −1.17 eV for O on Al (5−), −0.18 eV for interstitial O (2−), 0.70 eV for O on Y (5−), 2.10 eV for O on Al (4−, spin 1/2), 2.88 eV for O on Y (4−, spin 1/2), 3.25 eV for Al on O (3−), 2.41 eV for the Al vacancy (2−, spin 1/2), 4.61 eV for O on Al (3−), 3.20 eV for the Y vacancy (2−, spin 1/2), 6.97 eV for Y on O (4−, spin 1/2), 5.45 eV for O on Y (3−), 3.79 eV for Al on O (2−, spin 1/2), 6.84 eV for Y on O (3−), 7.16 eV for Y on O (2−, spin 1/2), 3.62 eV for interstitial O (−, spin 1/2), 8.48 eV for O on Al (2−, spin 1/2), 9.01 eV for O on Y (2−, spin 1/2), 4.77 eV for Al on O (−), 7.92 eV for Y on O (−), 12.04 eV for O on Al (−) and 12.73 eV for O on Y (−). Where a defect costs more at a greater charge, by these energies it never takes that charge with the Fermi level in the gap. For a lower form of O on Y (5−) there is only a rough estimate from PBEsol, by which it would pin the Fermi level later. Around the Al vacancy (3−), its 4 nearest O (at first 1.77 Å away) move about 0.4 Å outwards.", "HSE06 often falls short in a gap this wide. DD-RSH-CAM, a hybrid whose exact exchange follows the crystal's screening in r²SCAN, puts the band edges 7.5 eV apart, by our DFT code and without spin–orbit coupling. In oxides that is often 0.5 eV or more too wide. With its edges in place of HSE06's, the same defects would give a p-type limit of 1.95 eV and an n-type limit of 0.91 eV. In our tests on four oxides and nitrides, published n-type limits lay within about 0.2 eV of DD-RSH-CAM's, and three p-type ones between the two hybrids'.", "O on Y (3+) and O on Al (3+) are left out, since each doesn't hold that charge here, and takes electrons from the valence band or from distant atoms. Whether a defect holds a charge was tested only in PBEsol or r²SCAN, so a state that is left out might be held with the Fermi level between r²SCAN's band edge and HSE06's. One of the runs for O on Y (5−) gave no usable energy, so a cheaper form may have been missed.", "A self-trapped electron in the perfect crystal, which isn't counted here, costs nothing with the Fermi level 0.61 eV below the conduction-band bottom, so by this method it pins the Fermi level there first.", "The remaining notes are on the crystal's structure and ground state.", "Learned potentials relaxed some other structures of this formula and put them higher, and DFT didn't calculate them, so one may still be lower."]}, "run_times": {"this_property": ["Our DFT code, r²SCAN single point (20 atoms, 48 k-points): 19 s on 4 vCPUs (Intel Xeon Platinum 8488C).", "Our DFT code, HSE06 single point with band energies (20 atoms, 36 k-points, bands at 5 k-points): 1.9 min on 16 vCPUs (AMD EPYC).", "Our DFT code, r²SCAN single point with band energies (20 atoms, 90 k-points, bands at 4 k-points): 14 s on 4 vCPUs (AMD EPYC 9R45).", "Our DFT code, r²SCAN DFPT Γ-point phonons, permittivity and Born charges with their ground state (20 atoms, 48 k-points, further k-points of its own for the field's response): 39 s on 16 vCPUs (AMD EPYC).", "pydefect, finite-size charge corrections, 166 runs: 2 to 3 s each on 4 vCPUs (Intel Xeon), summing to 5.7 min.", "Our DFT code, r²SCAN DFPT permittivity and Born charges with their ground state (20 atoms, 48 k-points, further k-points of its own for the field's response): 8 s on 16 vCPUs (AMD EPYC).", "Our DFT code, RPA@r²SCAN dielectric matrix at one q-point with its ground state (20 atoms, 2 k-points, 1,088 empty bands, 150 eV screening cutoff): 23 s on 16 vCPUs (Intel Xeon).", "Our DFT code, DD-RSH-CAM single point (20 atoms, 36 k-points): 37 s on 16 vCPUs (AMD EPYC).", "Our DFT code, DD-RSH-CAM's screened stand-in single point with band energies (20 atoms, 36 k-points, bands at 5 k-points): 3.7 min on 16 vCPUs (Intel Xeon).", "Its runs, timed or not, include those on the perfect crystal, and any on an element, but not those behind its hull of competing phases."]}}